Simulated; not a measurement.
{"property": "adsorption energy", "adsorbate": "AsH3", "adsorbate_name": "arsine", "adsorbate_formula": "H3As", "surface": "bare TiN(100)", "series": ["Adsorption of the hydrides of Ge, As, Se and Br on bare TiN(100), changing the element", "Adsorption of the hydrides of group 15 on bare TiN(100), changing the element", "Adsorption of the compounds MH3 on bare TiN(100), changing the central atom M", "Adsorption of AsH3 on the metals, nitrides and oxides that meet in selective deposition, changing the surface"], "definition": "The energy of the slab with one adsorbate, less those of the relaxed clean slab and the free adsorbate, so that a negative one means binding. It has no zero-point, thermal or spin–orbit term.", "method": "Plane-wave PAW DFT, with a dipole correction and Gaussian smearing of 0.2 eV, extrapolated to none. r²SCAN+rVV10 relaxed the slabs at a cutoff of 570 eV with a shifted 2×2 mesh, and their energies are single points with a Γ-centred 3×3 mesh. rev-vdW-DF2, vdW-DF2 and RPBE each relaxed the lowest structure and its references again, with no search of its own (so a looser form may be lower in it) and with the slab scaled to its own lattice, at 510 eV (570 for vdW-DF2). The free adsorbate is in a box, at Γ with 0.01 eV of smearing. The DFT code's cutoffs are the middle of a smooth edge, and its single points have its search for lower electronic states. The slab's runs have no spin.", "slab": "The slab was cut from the bulk crystal, with 4 atomic layers. The lowest 2 are held at the bulk's places. Its cell has 52 Ti and 52 N, and one adsorbate on one side, which is 0.86 per nm².", "search": "The learned potential PET-MAD with D3 and another learned potential proposed poses from 208 starts and 48 further moves. DFT took a few steps in 10 trials, and went on to relax 4. The search was for the whole molecule, and didn't look for its reactions, whose products may lie much lower. Starts were put in contact, so a barrier may lie between the gas and a structure here.", "known_errors": "Against 5 measured energies of small molecules on RuO₂, IrO₂ and TiN, r²SCAN+rVV10 failed our check. It missed them by 0.47 eV on average (41% of their mean), mostly binding too strongly. The other methods' errors in the energies were 31% in rev-vdW-DF2, 17% in vdW-DF2 and 36% in RPBE. None of those adsorbates had As. Against the RPA on its own structures, on Cu, Ru, Mo and TiN, r²SCAN+rVV10 bound molecules more strongly by 0.42 eV on average (44%, in 38 cases), and atoms and radicals by 0.45 eV (12%, in 17). rev-vdW-DF2 did so by 21% and 13%. In 70 random cases, two searches that were at least as thorough as this one differed by over 0.05 eV in five (by up to 1.2 eV, or about 50%), and in a sixth only one of them found a minimum with the molecule whole. So a lower structure is missed in a few per cent or more. In 25 cases, 1.3 to 2 times the area moved the energy by 0.02 eV on average (1%), and 0.19 at most. On ten metallic faces two more held layers moved CO's and O's energies by 0.06 eV on average (2%), and by 0.13 at most. ", "doubts": ["Some of these results are doubtful; see the notes after them."], "adsorption_energy_eV": {"r²SCAN+rVV10": -0.57, "rev-vdW-DF2": -0.49, "vdW-DF2": -0.37, "RPBE": -0.06}, "agreement": "The 4 functionals agree on the sign. They span 0.51 eV, or 89% of r²SCAN+rVV10's value.", "in_r²SCAN+rVV10": {"geometry": {"about": "A bond here is a distance within 0.4 Å of the sum of two covalent radii, or 0.3 Å with H.", "binding": "Its As is bonded to 1 Ti of the surface.", "bonds_to_the_surface": {"adsorbate As (which had bonds to 3 H) to surface Ti (which had 5 N among its neighbours)": {"ang": [2.76], "bond_index_ICOBI": [0.3]}}, "height_of_its_lowest_As_over_the_outermost_N_and_Ti_ang": 2.74, "its_most_changed_bonds_free_and_adsorbed_ang": {"As–H": [[1.516, 1.513], [1.516, 1.513], [1.516, 1.515]]}, "angles_free_and_adsorbed_deg": {"at its bonded As": [[91.4, 91.4, 91.5], [94.6, 94.6, 94.6]]}, "largest_move_in_the_slab_but_for_H_ang": {"Ti": 0.06}, "shortest_distance_to_its_periodic_images_ang": 8.57}, "parts_of_the_energy_eV": {"straining_the_slab": 0.04, "straining_the_adsorbate": 0.02, "joining_the_two_in_those_shapes": -0.63}, "rVV10's_term_within_the_whole_eV": -0.21, "bader_charges_e": {"net_on_the_adsorbate's_atoms": 0.0, "at_its_closest_bonds_before_and_after": {"adsorbate As (which had bonds to 3 H)": [0.75, 0.72], "surface Ti (which had 5 N among its neighbours)": [1.84, 1.82]}}, "dipole_of_the_free_adsorbate_debye": 0.24, "work_function_clean_and_covered_eV": [2.78, 2.56], "d_band_centre_of_the_clean_site_from_the_fermi_level_eV": {"Ti": 0.83}, "vibrations": {"about": "Harmonic and unscaled. The slab is fixed but for atoms bonded to the adsorbate (unless 6.5 or more times as heavy as their partner), so some modes are partly the slab's. The zero-point change is with all of it fixed. The adsorbed list has only modes with over 12% of their kinetic energy on the adsorbate, so it may lack the As–Ti stretching against the surface, in which mostly the slab's lighter atom moves. Modes against the surface are rough, and those under 100 cm⁻¹ aren't listed.", "free_per_cm": [2204, 2204, 2187, 1021, 1020, 929], "adsorbed_per_cm": [2198, 2193, 2178, 1002, 1001, 906, 287, 283, 227, 225], "change_of_zero_point_energy_on_adsorption_eV": 0.04}, "structure": {"about": "In Å, from the slab's nearest atom, with z along the outward normal.", "cell_ang": [[10.77, 0.0, 0.0], [0.0, 10.77, 0.0], [0.0, 0.0, 23.0]], "adsorbate": ["As 0.11 0.04 2.76", "H -1.08 -0.08 3.68", "H 0.95 -0.97 3.51", "H 0.70 1.24 3.47"], "nearest_atoms_of_the_slab": ["Ti 0.00 0.00 0.00", "N 2.09 0.42 0.09", "N -0.41 2.09 0.09", "N 0.42 -2.08 0.09", "N -2.08 -0.42 0.09", "Ti 1.67 2.49 -0.06", "Ti 2.50 -1.66 -0.06", "Ti -2.49 1.66 -0.06", "Ti -1.66 -2.49 -0.06", "N 1.25 4.56 0.09"]}}, "as_the_other_functionals_relaxed_it": {"rev-vdW-DF2": {"lattice_longer_by_percent": 0.1, "bond_from_its_As_to_Ti_ang": 2.77}, "vdW-DF2": {"lattice_longer_by_percent": 2.5, "bond_from_its_As_to_Ti_ang": 2.93}, "RPBE": {"lattice_longer_by_percent": 1.2, "bond_from_its_As_to_Ti_ang": 2.98}}, "orbital_levels_from_the_vacuum_eV": {"about": "An empty level within 1.2 eV of the vacuum is left out.", "r²SCAN+rVV10": {"free_adsorbate": {"highest_filled": -7.06}}}, "notes_on_the_results": {"doubts": ["In r²SCAN+rVV10, the DFT code gave the warning density_in_vacuum for the slab with the adsorbate.", "In rev-vdW-DF2, the DFT code gave the warning density_in_vacuum for the slab with the adsorbate.", "In vdW-DF2, the DFT code gave the warning density_in_vacuum for the slab with the adsorbate.", "In RPBE, the DFT code gave the warning density_in_vacuum for the slab with the adsorbate."]}, "runs_below": "They are those on the slab with its adsorbate, and any that ran out of memory. The references' had like inputs, and are left out with their warnings. The first steps were stopped after six on purpose, which the DFT code can call a failure.", "run_times": ["relaxations with a learned potential, and not DFT (108 atoms): 19 s on one shared H100.", "search for poses with the learned potential PET-MAD-S 1.6.0 and D3 (108 atoms): 823 s on 16 vCPUs (AMD EPYC).", "r²SCAN+rVV10 first steps from several poses in the DFT code, 3 runs (108 atoms): 573 to 1,113 s each on 8 vCPUs (AMD EPYC).", "r²SCAN+rVV10 relaxation, 3 runs (108 atoms): 282 to 581 s each on 8 vCPUs (AMD EPYC, Intel Xeon).", "r²SCAN+rVV10 forces at displaced structures, for vibrations, in the DFT code (108 atoms): 2,838 s on 8 vCPUs (AMD EPYC).", "run in the DFT code that needed more memory: 642 s on 8 vCPUs (AMD EPYC).", "r²SCAN+rVV10 single point (108 atoms): 568 s on 16 vCPUs (AMD EPYC).", "r²SCAN+rVV10 single point (108 atoms): 461 s on 8 vCPUs (AMD EPYC).", "rev-vdW-DF2 relaxation (108 atoms): 230 s on 8 vCPUs (Intel Xeon).", "rev-vdW-DF2 single point (108 atoms): 164 s on 8 vCPUs (AMD EPYC).", "vdW-DF2 relaxation (108 atoms): 400 s on 8 vCPUs (Intel Xeon).", "vdW-DF2 single point (108 atoms): 201 s on 8 vCPUs (AMD EPYC).", "RPBE relaxation (108 atoms): 269 s on 8 vCPUs (AMD EPYC).", "RPBE single point (108 atoms): 219 s on 8 vCPUs (AMD EPYC)."]}